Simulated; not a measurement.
{"formula": "Li3TiPt4", "space_group": "I4/mmm", "property": "Bader charges", "method": {"name": "r²SCAN, with Bader's analysis of the density", "program": "our DFT code", "known_error": "In our tests on over 100 crystals, our DFT code's and VASP's mean charges of an element differed by 0.01 e in the median, and by about 0.3 e at most, in perchlorates, where our DFT code's match a calculation with all the electrons."}, "notes": ["A Bader charge is not an oxidation state: in a salt it's usually smaller, and in an alloy it also counts how the atoms share the space.", "Our own script averages the atoms' charges, and gives any maximum of the density on a bond between two like atoms of a non-metal or metalloid to those atoms.", "Electrons between the atoms, as in an electride, count as an atom's unless the density has a maximum there.", "The values leave out spin–orbit coupling."], "structure": {"cell": {"a": 4.221, "c": 11.954}, "sites": [["Li", "2a", 0, 0, 0], ["Li", "4e", 0, 0, 0.2453], ["Ti", "2b", 0, 0, 0.5], ["Pt", "8g", 0, 0.5, 0.1278]], "relaxed_in": "r²SCAN", "starting_structure": "a calculated one from the Alexandria database"}, "values": {"mean_charges_e": {"Li": 0.85, "Ti": 1.66, "Pt": -1.05}, "mean_basin_volumes_Å3": {"Li": 2.8, "Ti": 8.6, "Pt": 22.4}}, "ground_state": {"method": "r²SCAN", "program": "our DFT code", "energy_above_hull_meV_per_atom": 13, "magnetic_order": "none"}, "run_times": {"this_property": ["Our DFT code, r²SCAN single point with Bader charges (8 atoms, 864 k-points): 13 s on 4 vCPUs (Intel Xeon)."]}}